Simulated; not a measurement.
{"formula": "Hf3Nb2Ge3", "space_group": "P6_3/mcm", "property": "electric field gradients and quadrupole couplings", "method": {"name": "r²SCAN", "program": "dft", "known_error": "In our tests on 74 crystals, 83 quadrupole couplings of various elements lay typically 10% from the measured ones, and within 25% four times in five, though small ones can be far off."}, "notes": ["The gradients are for atoms at rest. Vzz is the tensor's principal value of largest size. A coupling is the size of eQVzz/h, for the isotope's tabulated quadrupole moment Q (Stone, IAEA, INDC(NDS)-0833, 2021).", "Spin–orbit coupling is left out, which can move the gradients at and beside Hf. In our tests it moved some heavy elements' by next to nothing, and Bi's in Bi₂Se₃ by over half."], "caution": "Some of these results are doubtful; see the notes after them.", "values": {"sites": {"Hf": {"Vzz_1e21_V_per_m2": -13.0, "asymmetry": 0.33, "isotope": "177Hf", "quadrupole_coupling_size_MHz": 1061, "highest_NQR_line_MHz": 225}, "Nb": {"Vzz_1e21_V_per_m2": -4.3, "asymmetry": 0.0, "Vzz_axis": "along c (towards a neighbouring Nb)", "isotope": "93Nb", "quadrupole_coupling_size_MHz": 33.3, "highest_NQR_line_MHz": 5.55}, "Ge": {"Vzz_1e21_V_per_m2": 6.49, "asymmetry": 0.5, "isotope": "73Ge", "quadrupole_coupling_size_MHz": 30.8, "highest_NQR_line_MHz": 5.02}}}, "structure": {"cell": {"a": 7.873, "c": 5.397}, "sites": [["Hf", "6g", 0.2554, 0, 0.25], ["Nb", "4d", "1/3", "2/3", 0], ["Ge", "6g", 0.6101, 0, 0.25]], "relaxed_in": "r²SCAN", "starting_structure": "a guess, made by putting other elements into a known structure and scaling its cell"}, "ground_state": {"method": "r²SCAN", "program": "dft", "energy_above_hull_meV_per_atom": 0, "magnetic_order": "none"}, "notes_on_the_results": {"notes": ["At Nb, a coarser mesh of k-points changes the gradient by 6%.", "By Löwdin's projections, Nb's d orbitals hold 4.41 electrons, and dxy + dx²−y² − (dxz + dyz)/2 − dz² is −0.13, with z along the axis of Vzz. These counts move charge from anions to cations, so they compare only between sites with like neighbours, and to about 0.03 electron. A positive imbalance makes Vzz more positive, but uneven p orbitals, which aren't counted, often outweigh it.", "At Hf and Ge, a coarser mesh of k-points may change the gradient by up to a quarter, or by 0.04 × 10²¹ V/m² where it is small."]}, "run_times": {"this_property": ["r²SCAN single point with electric field gradients (16 atoms, 768 k-points): 12 s on 16 vCPUs (AMD EPYC).", "r²SCAN single point with electric field gradients (16 atoms, 441 k-points): 42 s on 4 vCPUs (Intel Xeon).", "r²SCAN single point (16 atoms, 441 k-points): 89 s on 4 vCPUs (Intel Xeon).", "Together these used 12 vCPU-minutes."]}}